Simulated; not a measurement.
{"formula": "Sr2Pt4Sn3Si", "space_group": "P-4m2", "property": "plasma frequency and Fermi velocity", "method": {"name": "r²SCAN", "program": "The DFT code and BoltzTraP2 26.3.1", "known_error": "In our tests on 28 metals, its plasma frequencies missed the measured ones by 13% in the median and were mostly too high, most of all in the magnets Fe and FeSn, at 1.7 and 2.6 times the measured."}, "notes": ["BoltzTraP2 interpolated the bands from 600 irreducible k-points. The sums over the Fermi surface are at 300 K, without spin–orbit coupling. The plasma frequency is Drude's, unscreened. All electrons are taken to have one mean free path λ, which isn't calculated. Correlations that make electrons heavier are left out."], "structure": {"cell": {"a": 4.585, "c": 10.513}, "sites": [["Sr", "2g", 0, 0.5, 0.2534], ["Pt", "1a", 0, 0, 0], ["Pt", "1b", 0.5, 0.5, 0], ["Pt", "2g", 0, 0.5, 0.6149], ["Sn", "1c", 0.5, 0.5, 0.5], ["Sn", "2g", 0, 0.5, 0.8702], ["Si", "1d", 0, 0, 0.5]], "relaxed_in": "r²SCAN", "starting_structure": "a calculated one from the Alexandria database"}, "values": {"plasma_frequency_eV": 4.74, "rms_fermi_velocity_1e5_m_per_s": 6.82, "resistivity_times_mean_free_path_1e-16_ohm_m2": 15.4, "lowest_plasma_frequency_eV": 2.85, "highest_plasma_frequency_eV": 5.44, "resistivity_times_mean_free_path_along_best_axis_1e-16_ohm_m2": 11.4, "resistivity_times_mean_free_path_along_worst_axis_1e-16_ohm_m2": 51.3}, "ground_state": {"method": "r²SCAN", "program": "dft", "energy_above_hull_meV_per_atom": 71, "magnetic_order": "none"}, "notes_on_the_results": {"notes": ["The plasma frequency is 5.44 eV in the ab plane and 2.85 along c, with a root mean square of 4.74. On their own k-mesh, these sums have 0.41 states per eV and atom at the Fermi level.", "The resistivity times λ is 11.4 × 10⁻¹⁶ Ω m² in the ab plane and 51.3 along c, with a harmonic mean of 15.4."]}, "run_times": {"this_property": ["r²SCAN single point with band energies (10 atoms, 196 k-points, bands at 42 k-points): 27 s on 4 vCPUs (AMD EPYC).", "r²SCAN single point with band energies, 6 runs (10 atoms, 196 k-points): from 14 s (bands at 105 k-points) to 48 s (bands at 600 k-points) on 16 vCPUs, summing to 3.3 min.", "BoltzTraP2, band interpolation and Boltzmann transport, 4 runs (10 atoms, 7 bands): from 4 s (42 irreducible k-points) to 9 s (600 irreducible k-points) on 4 vCPUs (Intel Xeon), summing to 27 s.", "Together these used 56 vCPU-minutes."]}}